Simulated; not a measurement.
{"formula": "YAg2SbS4", "space_group": "P2/m", "property": "refractive index and optical absorption", "method": {"name": "r²SCAN by independent particles, moved to HSE06's gap, without excitons, local fields, phonons or spin–orbit coupling", "program": "dft", "known_error": "In our tests on 54 crystals with direct gaps over 1.2 eV, it missed the refractive index measured below the gap by 3% on average, while Abbe numbers were about a quarter too high, and absorption near the edge was often only half the measured."}, "notes": ["If p, d or f levels of Sb form a band edge, spin–orbit coupling mixes them, which can shrink the spread between polarisations.", "The onsets share the error of HSE06's gap. In our tests on 80 compounds of Cu or Ag, HSE06 missed the measured gap by 0.35 eV on average, and was usually too narrow.", "Coordinates of k are in the reciprocal axes of the conventional cell.", "The remaining notes are on the crystal's structure and ground state.", "r²SCAN puts Cu's and Ag's filled d levels too high, so such a compound's gap is typically 0.6 to 1.1 eV too narrow, and can close."], "caution": "Some of these results are doubtful; see the notes after them.", "structure": {"cell": {"a": 6.645, "b": 3.972, "c": 6.937, "beta": 110.98}, "sites": [["Ag", "1a", 0, 0, 0], ["Ag", "1f", 0, 0.5, 0.5], ["Y", "1e", 0.5, 0.5, 0], ["Sb", "1g", 0.5, 0, 0.5], ["S", "2m", 0.259, 0, 0.7496], ["S", "2n", 0.2531, 0.5, 0.2466]], "relaxed_in": "r²SCAN", "starting_structure": "a calculated one from the Alexandria database"}, "values": {"refractive_index_at_long_wavelengths": 3.33, "electronic_permittivity": 11.1, "refractive_index_at_589_nm": 4.42, "refractive_index_at_589_nm_by_polarisation": {"at 5° from a": 4.06, "nearly perpendicular to the ab plane": 4.53, "along b": 4.66}, "birefringence_at_long_wavelengths": 0.305, "birefringence_at_589_nm": 0.602, "abbe_number": null, "onset_of_direct_absorption_at_1_per_μm_eV": 1.75, "onset_above_band_gap_eV": 0.93, "onset_of_direct_absorption_at_10_per_μm_eV": 2.19, "direct_absorption_at_589_nm_per_μm": 5.5, "efficiency_of_an_ideal_solar_cell_0.5_μm_thick_by_direct_absorption_percent": 10.1}, "ground_state": {"method": "r²SCAN", "program": "dft", "energy_above_hull_meV_per_atom": 53, "magnetic_order": "none"}, "notes_on_the_results": {"notes": ["Every transition is moved up by 0.42 eV, which makes the least direct gap 1.62 eV, as in HSE06. The band gap in HSE06 is 0.82 eV, and without phonons nothing is absorbed between the two.", "The transition across r²SCAN's least direct gap, at the zone-boundary point k = (0, 0, 0.5), is allowed: its Kane energy 2|p|²/m is 1.15 eV, as a mean over polarisations.", "Some polarisation reaches 1 per μm at 1.65 eV, and at 2.08 eV all of them do, a spread of 0.43 eV. The first polarisation lies at 4° from c and the last along a, 63° apart.", "Up to 9 eV, the mean ε₂, smoothed, has peaks of 15 at 3.6 eV and 9.1 at 6.2 eV.", "Light of 589 nm lies above the direct gap, so the index there is the real part of a complex one, which we haven't tested and which can change fast with the wavelength. The mean index rises by 0.1611 from 656 to 486 nm, for an Abbe number of 21.3, which doesn't count, since the crystal absorbs at or near those wavelengths.", "Sunlight (AM1.5G) offers 53.2 mA/cm² above the band gap of 0.82 eV, of which a film 500 nm thick on a mirror, with no reflection at its front, absorbs 21.5 by direct transitions. With only the radiative loss of a perfect absorber with that gap, a film's efficiency would be 10.1%. With so indirect a gap a real film also absorbs with a phonon's help, as silicon does, and could be far more efficient."]}, "run_times": {"this_property": ["HSE06 single point with band energies (8 atoms, 96 k-points, bands at 2 k-points): 19 s on 16 vCPUs (AMD EPYC).", "HSE06 single point (8 atoms, 96 k-points): 52 s on 16 vCPUs (AMD EPYC).", "r²SCAN single point with independent-particle optics, 2 runs (8 atoms, 200 k-points): 14 s (1 k-point for the optics, 18 empty bands) and 6.4 min (38 empty bands) on 4 vCPUs (AMD EPYC).", "Together these used 45 vCPU-minutes."]}}